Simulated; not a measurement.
{"formula": "TaRu7", "space_group": "P-6m2", "property": "orbital make-up of the electronic states", "method": {"name": "r²SCAN, with Löwdin's projections of the states", "program": "our DFT code", "known_error": "In our tests on 61 crystals, our DFT code and VASP agreed within 0.05 eV on a centre and 1 point on a share nine times in ten, but another choice of orbitals often changes a share by 10 to 60% of itself, and typically moves a centre by 0.1 eV, or by 0.3 for an early metal's d and 0.7 for a metal's p."}, "notes": ["Our DFT code projects the states on free atoms' orbitals, made orthogonal by Löwdin's method, and our own script averages over energy, so counts and shares are approximate.", "A shell's centre is the mean energy of the middle 80% of its filled states, over all its element's atoms, and its marks are the means around their 10% and 90% points. Its count includes its share of the bonds, so a formally empty shell has one too.", "Energies are from the Fermi level, and states are counted down to −12 eV, or −17 for Ta 5d. A shell may have gaps between its marks, so its centre is a mean and needn't be a level. Weight in a distant band can pull a mark far out, and the centre too.", "Densities of states are of both spins, and are converged to about 5%, except beside narrow peaks and in dips. Those at the Fermi level are averaged over about 0.1 eV, so beside a steep edge they take in its tail.", "The rest of the states lies in shells that aren't named, such as most elements' outer s, or in no orbital, as between the atoms. Most metals' empty p shells aren't projected on, so their neighbours' counts and shares take in part of that weight.", "These states are calculated without spin–orbit coupling, which would split Ta 5d."], "values": {"filled_shells": {"Ta 5d": {"electrons_per_atom": 3.8, "centre_eV": -2.77, "lower_mark_eV": -5.3, "upper_mark_eV": -0.4}, "Ru 4d": {"electrons_per_atom": 7.2, "centre_eV": -2.9, "lower_mark_eV": -5.3, "upper_mark_eV": -0.7}}, "states_at_the_fermi_level_per_eV_per_atom": 1.02, "mean_states_per_eV_per_atom_in_ranges_from_the_fermi_level": {"−1.5 to 0 eV": 1.22, "−0.3 to 0 eV": 1.15, "0 to 0.3 eV": 0.76, "0 to 1.5 eV": 0.77}, "shares_at_the_fermi_level_percent": {"Ru 4d": 85, "Ta 5d": 6, "the rest": 9}, "states_at_the_fermi_level_per_eV_per_atom_of_its_element": {"Ta 5d": 0.52, "Ru 4d": 0.98}}, "structure": {"cell": {"a": 5.467, "c": 4.331}, "sites": [["Ta", "1a", 0, 0, 0], ["Ru", "1d", "1/3", "2/3", 0.5], ["Ru", "3j", 0.4965, 0.5035, 0], ["Ru", "3k", 0.8284, 0.1716, 0.5]], "relaxed_in": "r²SCAN", "starting_structure": "an ordered model of a disordered alloy, made by putting other elements into a structure from the Materials Project or the Crystallography Open Database and relaxing it with the learned potential PET-OMat"}, "ground_state": {"method": "r²SCAN", "program": "our DFT code", "energy_above_hull_meV_per_atom": 39, "magnetic_order": "none"}, "notes_on_the_results": {"notes": ["Within 1.5 eV of the Fermi level the density of states, per eV and atom and averaged over about 0.1 eV, is highest (1.63) at the lower end of that range. Within 1.5 eV of the Fermi level it is lowest (0.54) at +0.35 eV."]}, "run_times": {"this_property": ["Our DFT code, r²SCAN single point with density of states (8 atoms, 8×8×8 k-mesh, 2,940-point k-mesh for the density of states): 49 s on 4 vCPUs (AMD EPYC)."]}}